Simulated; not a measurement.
{"formula": "BiMgO(AsO4)", "space_group": "P-1", "property": "large polarons", "method": {"name": "r²SCAN, by Fröhlich's model and Feynman's solution of it, from the band masses, the Born charges and the vibrations at Γ", "program": "dft", "known_error": "In our tests on six simple semiconductors and halides, the electrons' coupling lay within 20% of the value that follows from measurements in five (listed by Devreese, arXiv:cond-mat/0004497) and was half of it in CuCl (whose measured phonon we took from memory), and holes, edges of d or f bands and compounds of Pb, Bi or Po weren't tested."}, "notes": ["Spin–orbit coupling is left out. Where an edge is made of the levels of Bi or As, other than s levels, it can change that carrier's mass severalfold, and the other values change with the mass.", "Masses are in electron masses, at the polar phonons' energy from each band edge, and α is the Fröhlich coupling. The model leaves out short-range forces, which can trap a carrier whatever its α.", "Here k is in the reciprocal vectors of the cell that is given.", "The remaining notes are on the crystal's structure and ground state.", "With spin–orbit coupling a gap in r²SCAN is usually too narrow, so it needn't be nearer the real one than the gap without."], "structure": {"cell": {"a": 5.29, "b": 6.764, "c": 6.868, "alpha": 110.81, "beta": 107.95, "gamma": 95.86}, "sites": [["Bi", "2i", 0.0921, 0.2609, 0.0321], ["Mg", "2i", 0.331, 0.8656, 0.7295], ["As", "2i", 0.3425, 0.3161, 0.6127], ["O", "2i", 0.0814, 0.2751, 0.3742], ["O", "2i", 0.234, 0.1549, 0.7258], ["O", "2i", 0.2688, 0.9998, 0.0477], ["O", "2i", 0.3721, 0.7394, 0.4277], ["O", "2i", 0.4181, 0.5832, 0.7921]], "relaxed_in": "r²SCAN", "starting_structure": "a guess, made by putting other elements into another crystal's structure, and relaxing or resizing it with learned potentials"}, "values": {"electron_frohlich_coupling": 3.3, "electron_polaron_binding_meV": 190, "electron_polaron_mass_m_e": 2.6, "hole_frohlich_coupling": 3.88, "hole_polaron_binding_meV": 227, "hole_polaron_mass_m_e": 4.4, "mean_longitudinal_polar_phonon_meV": 55}, "ground_state": {"method": "r²SCAN", "program": "dft", "energy_above_hull_meV_per_atom": 0, "magnetic_order": "none"}, "notes_on_the_results": {"notes": ["ε∞ is 3.83 and ε₀ is 12.6, and 1/ε∞ − 1/ε₀, as a mean over directions, is 0.179. The longitudinal polar modes that screen most lie between 19 and 110 meV. One mean stands for them only roughly.", "Electrons, at a point near k = (0, 0.15, 0.43): the conductivity mass is 1.1, and α uses ⟨√m⟩² = 1.3. Summed over the polar modes, α is 3.30, and with a mean phonon of 55 meV the length √(ħ/2mω) is 7.4 Å. The polaron is bound by 190 meV, and its mass is 2.6. With the band's anisotropy, the coupling is taken to add to the polaron's mass as α = 3.85 would in a round band. By direction and band, the masses run from about 0.68 to 4.3 or more, so one mass stands for them only roughly.", "Holes, at a point near k = (−0.26, 0.1, 0.23): the conductivity mass is 1.6, and α uses ⟨√m⟩² = 1.7. Summed over the polar modes, α is 3.88, and with a mean phonon of 55 meV the length √(ħ/2mω) is 6.3 Å. The polaron is bound by 227 meV, and its mass is 4.4. With the band's anisotropy, the coupling is taken to add to the polaron's mass as α = 4.31 would in a round band. By direction and band, the masses run from about 0.89 to 3.5 or more, so one mass stands for them only roughly.", "The remaining notes are on the crystal's structure and ground state.", "Without spin–orbit coupling, a wide gap in r²SCAN of an oxide of Bi is typically within about 10% of the measured edge of absorption."]}, "run_times": {"this_property": ["r²SCAN DFPT Γ-point phonons, permittivity and Born charges with their ground state (16 atoms, 48 k-points, further k-points of its own for the field's response): 41 s on 16 vCPUs (AMD EPYC).", "r²SCAN single point with band energies, 2 runs (16 atoms, 48 k-points, bands at 393 k-points): 12 to 27 s each on 16 vCPUs (AMD EPYC).", "r²SCAN single point with band energies, 4 runs (16 atoms, 48 k-points): from 9 s (bands at 1 k-point) to 12 s (bands at 15 k-points) on 4 vCPUs (AMD EPYC), summing to 43 s.", "Together these used 24 vCPU-minutes."]}}